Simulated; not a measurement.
{"formula": "In3OCl7", "space_group": "P3m1", "property": "spin–orbit splittings at the band edges", "method": {"name": "r²SCAN with spin–orbit coupling", "program": "dft", "known_error": "In our tests on 11 semiconductors with no atom heavier than tellurium, r²SCAN's split-off energies were typically 5% under the measured ones (in Carrier and Wei, arXiv:cond-mat/0403409), while its gaps are usually too narrow, and its spin splittings have had only one test against measurement (Sakano et al., arXiv:1205.3005)."}, "notes": ["The bands, and so the gap, were made self-consistent with spin–orbit coupling, with no atom moved.", "The remaining notes are on the crystal's structure and ground state.", "The gap of a halide in r²SCAN+rVV10 is typically 25 to 35% too narrow, by our tests."], "values": {"r²SCAN_gap_without_the_coupling_eV": 3.39, "r²SCAN_gap_with_the_coupling_eV": 3.38, "valence_top_at": "Γ", "conduction_bottom_at": "Γ", "valence_spin_splitting_meV": 2, "valence_spin_splitting_coefficient_α_eV_Å": "under 0.05", "conduction_spin_splitting_meV": 0, "conduction_spin_splitting_coefficient_α_eV_Å": "under 0.05"}, "structure": {"cell": {"a": 7.192, "c": 5.832}, "sites": [["In", "3d", 0.1555, 0.8445, 0], ["O", "1a", 0, 0, 0.141], ["Cl", "1b", "1/3", "2/3", 0.7481], ["Cl", "3d", 0.4979, 0.5021, 0.2336], ["Cl", "3d", 0.8325, 0.1675, 0.7341]], "relaxed_in": "r²SCAN+rVV10", "starting_structure": "a calculated one from the Alexandria database"}, "ground_state": {"method": "r²SCAN+rVV10", "program": "dft", "energy_above_hull_meV_per_atom": 62, "magnetic_order": "none"}, "notes_on_the_results": {"notes": ["Without the coupling, neither edge is a threefold level that lies clear of the other bands, so no split-off energy is given.", "Spins at the valence edge: the band's two branches lie 1.8 meV apart. The edge lies 0.090 Å⁻¹ from Γ, where time reversal makes them meet, and under 1 meV higher than the band there. Near Γ they have no splitting that is linear in k, or one with a coefficient under 0.05 eV Å. The fit gives about 0.010, which is too small to be resolved here.", "Spins at the conduction edge: the band's two branches lie within 1 meV of each other. Near Γ they have no splitting that is linear in k, or one with a coefficient under 0.05 eV Å. The fit gives about 0.022, which is too small to be resolved here."]}, "run_times": {"this_property": ["r²SCAN single point, 2 runs (11 atoms): 12 s (48 k-points) and 18 s (189 k-points) on 4 vCPUs (Intel Xeon).", "r²SCAN single point with band energies, 2 runs (11 atoms, 48 k-points): 17 s (bands at 16 k-points) and 27 s (bands at 54 k-points) on 4 vCPUs (Intel Xeon).", "r²SCAN+SOC single point with band energies (11 atoms, 48 k-points, with a search for the band edges over many further k-points): 31 s on 16 vCPUs (Intel Xeon).", "Together these used 13 vCPU-minutes."]}}